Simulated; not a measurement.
{"formula": "HfVMn4", "space_group": "R3m", "property": "optical response and colour of a metal", "method": {"name": "r²SCAN", "program": "dft", "known_error": "In our tests on 21 metals, its reflectance near 633 nm missed the measured one by 4 percentage points in the median, but by 19 to 28 in copper, TiN and AuAl₂, and in an earlier test by 38 in VN."}, "notes": ["The spectrum is that of independent particles, without local fields or spin–orbit coupling. The free electrons' damping isn't calculated, but taken as 0.1 eV. The transitions between bands are smeared by 0.1 eV, and their lifetimes, which would smooth peaks and dips, are left out.", "A reflectance is a flat surface's at normal incidence, and the colour is that of its mirror reflection in daylight. They and ε are means over polarisations. The film is free-standing and has that mean ε, and the sunlight is AM1.5G. The sphere is far smaller than the wavelength, and a value for a range is a mean over photon energy.", "These are the figures of the magnetic order that is given, and can change much with that order. The plasma energy and colour can be far off if the moments are false.", "The lowest plasmon is taken as the first energy at which ε₁ rises through zero with an ε₂ under 2, or under 5 if that zero is sharp. The strongest peak of energy loss can lie far higher. Over 8 eV ε₁ often grazes zero, so the plasmon can be many eV wide, and another zero could have counted. Its energy hasn't been tested against measurement.", "The remaining notes are on the crystal's structure and ground state.", "r²SCAN can give a metal moments that are too large, or that the real one lacks, and can choose the wrong order.", "r²SCAN's large moments on Mn made several metals' volumes over 5% too large in our tests."], "structure": {"cell": {"a": 5.117, "c": 11.791}, "sites": [["Hf", "3a", 0, 0, 0], ["V", "3a", 0, 0, 0.2547], ["Mn", "3a", 0, 0, 0.6282], ["Mn", "9b", 0.1669, 0.8331, 0.4614]], "relaxed_in": "r²SCAN", "starting_structure": "a calculated one from the Alexandria database"}, "values": {"unscreened_plasma_energy_of_free_electrons_eV": 3.47, "least_unscreened_plasma_energy_over_polarisations_eV": 3.28, "polarisation_of_plasmon_and_onset": "along c", "lowest_plasmon_eV": 17.03, "interband_onset_eV": null, "reflectance_percent": {"450 nm": 55, "550 nm": 57, "633 nm": 57, "650 nm": 57}, "permittivity_at_633_nm": {"ε1": 4.4, "ε2": 28}, "interband_ε2": {"0.5 eV": 48, "0.75 eV": 33, "1 eV": 29, "1.25 eV": 27, "1.5 eV": 26, "2 eV": 28, "3 eV": 16, "5 eV": 9.5}, "colour_CIELAB": {"L*": 80, "a*": 0, "b*": 2, "C*": 2}, "sunlight_absorbed_by_an_opaque_piece_percent": 43, "daylight_through_a_10_nm_film_percent": 18, "width_of_hyperbolic_range_eV": 0.0, "absorption_of_a_small_sphere_in_water_um2_per_um3": {"400 to 700 nm": 12, "700 to 1350 nm": 4.4}, "mean_interband_ε2_from_800_to_2500_nm": 30}, "ground_state": {"method": "r²SCAN", "program": "dft", "energy_above_hull_meV_per_atom": 140, "magnetic_order": "ferrimagnetic"}, "notes_on_the_results": {"notes": ["The free electrons' plasma energy is 3.47 eV (3.3 across c and 3.8 along c). The plasmon is given for light polarised along c, where the crystal conducts best. That polarisation's ε₁ first rises through zero at 0.90 eV, but with an ε₂ of 38 that is too damped to count as a plasmon. The lowest zero that is sharp, or has little loss, is the plasmon at 17.03 eV.", "For light polarised along c, the ε₂ of the transitions between bands is already over 1 at 0.3 eV, the lowest energy that is looked at, so no onset is given. A clear window, in which it stays under 1 just above the plasmon, is looked for only where the plasmon lies under 5 eV.", "The absorption of a small sphere of it in water has no strong, clear peak between 0.5 and 5 eV, but rises to 56 μm² per μm³ by 5 eV. The sphere's plasmon needs ε₁ near −3.5 and a small ε₂.", "From 3.05 eV to 3.49 eV, ε₁ is negative for one polarisation and positive for another, and that is the widest of several such stretches. But to count as hyperbolic it has to be larger in size than ε₂ in both, and no such range is 0.05 eV wide. Within that stretch it comes nearest at 3.28 eV, where ε is −2.3 + 14i across c and 2.0 + 15i along c.", "The remaining notes are on the crystal's structure and ground state.", "The crystal's relaxation began in space group F-43m with 6 atoms in the primitive cell, and didn't keep that symmetry."]}, "run_times": {"this_property": ["r²SCAN single point with independent-particle optics (6 atoms, 10×10×10 k-mesh, 111 bands, k·p interpolation between the k-points, spin-polarised): 6.3 min on 4 vCPUs (Intel Xeon)."]}}